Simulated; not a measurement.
{"material": "amorphous C₄₁H₃₄Si₂₅ at 1.830 g/cm³", "family": "covalent amorphous films", "design": {"base": "C", "second": "H", "second_percent": 34, "third": "Si", "third_percent": 25, "fourth": null, "fourth_percent": 0, "packing": 78}, "nominal_atomic_percent": {"C": 41.0, "H": 34.0, "Si": 25.0}, "method": "One cell of this glass, which learned potentials quenched from the melt and DFT then relaxed. One cell's values scatter about the glass's. Springs hindered gas molecules from forming while it was hot, and where there is Si they also hinder any O from bonding to C or H. The density is an input. So fast a quench leaves far more dangling bonds than a real film has, and the composition may really crystallise or unmix. VASP then calculated the cells in r²SCAN+rVV10 at one k-point, without spin. A cell counts as relaxed if no force is over 0.15 eV/Å. A learned potential proposes how the ions follow a strain or a field, and directions in which it slides are pinned. That can leave one cell's modulus a fifth too high. The moduli are Voigt's averages, an upper bound. Neighbours are counted within 0.4 Å of the sum of their covalent radii but not across four-membered rings, and their means are over the atoms other than hydrogen. The mean bond length averages each kind of bond's median, and leaves out bonds to hydrogen. The formation energy is from the elements' crystals and molecules, whose runs had their own cutoff and k-meshes, with no correction. The electrons' responses are plain r²SCAN's. The spectrum is of independent electrons on a finer mesh, with the empty bands raised by HSE06's shift. The index is at 633 nm, from ε∞ in a finite field, with that spectrum's dispersion. A defect's absorption can pull a cell's index below √ε∞.", "check_against_measurements": {"summary": "Against measurements on deposited films, at their measured densities, this method's mean error, and its root-mean-square error in a change, were: Young's modulus 15% high and 31% (9 cases, and 4 with no value); index 31% high and 76% (10 cases, and 7 with no value); dielectric constant κ 4% low and 23% (13 cases, and 1 with no value). Over amorphous materials of all sorts, they were 1% high and 2% for 50 bond lengths, and 1% high and 13% for 53 coordination numbers. The index did no better than predicting no change. No formation energy or thermal conductivity was compared.", "properties": {"Young's modulus": {"bar": "missed, with an error in a change of 31%, against a bar of 22% and 143% for predicting no change", "least_change_taken_as_resolved": "37%"}, "dielectric constant κ": {"bar": "missed, with an error in a change of 23%, against a bar of 15% and 40% for predicting no change", "least_change_taken_as_resolved": "27%"}, "mean bond length": {"bar": "missed, with an error in a change of 2.7% among films, against a bar of 2% and 22% for predicting no change", "least_change_taken_as_resolved": "4%"}, "mean coordination number": {"bar": "missed, with an error in a change of 13% (15% among films), against a bar of 10% and 69% for predicting no change", "least_change_taken_as_resolved": "17%"}}, "failed": {"refractive index": "an error in a change of 76%, against a bar of 3.5% and 18% for predicting no change"}}, "caution": "Some of these results are doubtful; see the notes after them.", "atoms_in_the_cell": {"C": 53, "H": 44, "Si": 33}, "density_g_per_cm3": 1.83, "youngs_modulus_gpa": 106.102, "mean_coordination": 3.837, "mean_bond_length_angstrom": 1.855, "formation_energy_ev_per_atom": 0.089, "pressure_gpa": -2.867, "bulk_modulus_gpa": 57.897, "shear_modulus_gpa": 44.41, "hse06_gap_between_levels_at_gamma_ev": 0.717, "failures": ["It gave no response to a field. Its gap in r²SCAN is under 0.25 eV, which is too narrow for a finite field."], "structure_from_the_learned_potential": {"cubic_cell_side_angstrom": 11.342, "positions_angstrom": {"C": [[10.969, 0.684, 7.825], [2.079, 8.19, 11.26], [0.608, 8.59, 0.055], [9.951, 9.98, 5.586], [5.822, 8.626, 6.422], [1.949, 2.161, 7.111], [0.634, 4.333, 5.096], [0.909, 4.323, 3.589], [10.625, 4.811, 5.604], [0.976, 7.121, 5.75], [8.109, 4.391, 10.278], [6.586, 5.745, 5.828], [3.923, 10.461, 5.028], [6.244, 0.517, 9.261], [10.333, 10.982, 1.617], [11.208, 7.386, 3.02], [9.144, 8.612, 1.515], [2.888, 8.84, 7.704], [6.255, 10.122, 6.731], [1.585, 5.744, 8.028], [3.647, 11.252, 8.17], [9.57, 9.775, 10.024], [7.647, 8.343, 4.15], [2.976, 7.149, 3.433], [2.893, 4.999, 10.842], [1.435, 1.536, 9.861], [5.463, 3.601, 8.329], [5.564, 9.101, 9.274], [3.937, 3.352, 8.491], [8.141, 2.027, 7.697], [6.664, 1.559, 0.901], [2.491, 10.31, 7.799], [10.227, 6.218, 0.005], [7.861, 7.377, 10.357], [9.336, 9.962, 2.268], [10.078, 7.173, 3.779], [10.488, 6.61, 9.813], [7.754, 5.904, 1.836], [5.472, 6.165, 9.536], [4.597, 6.3, 8.364], [5.077, 1.722, 6.374], [9.144, 1.218, 10.324], [0.077, 8.918, 8.114], [6.456, 9.252, 3.688], [9.003, 7.44, 6.944], [4.22, 7.486, 3.801], [9.819, 3.861, 6.105], [8.16, 4.964, 8.726], [3.632, 4.685, 5.918], [8.815, 10.151, 8.64], [0.83, 0.131, 10.253], [3.735, 3.984, 0.272], [10.647, 3.604, 8.902]], "H": [[0.854, 5.3, 3.115], [3.677, 2.978, 11.201], [6.214, 9.08, 2.634], [6.996, 10.492, 6.009], [8.356, 10.461, 2.245], [1.391, 9.318, 4.043], [5.781, 1.03, 1.26], [10.782, 5.317, 0.284], [7.407, 1.598, 1.698], [7.484, 10.491, 11.249], [6.374, 2.583, 0.664], [7.166, 5.102, 2.271], [5.637, 1.965, 5.464], [2.866, 10.226, 5.112], [10.201, 3.293, 0.358], [10.876, 0.667, 6.74], [5.022, 6.906, 3.33], [0.17, 3.692, 3.088], [0.018, 10.735, 1.898], [1.528, 10.985, 10.933], [3.898, 4.708, 4.858], [1.896, 3.898, 3.391], [0.603, 9.603, 0.44], [2.887, 6.321, 2.728], [1.528, 2.195, 10.725], [4.023, 11.14, 4.176], [5.584, 7.882, 0.436], [3.421, 3.938, 1.317], [4.785, 4.283, 0.268], [6.166, 5.621, 4.825], [10.076, 2.838, 5.801], [7.414, 5.033, 5.883], [0.743, 3.297, 5.412], [10.796, 10.65, 5.44], [2.225, 7.428, 10.501], [2.517, 7.838, 0.854], [3.069, 5.973, 11.287], [4.086, 10.927, 10.923], [1.826, 4.794, 11.019], [2.669, 9.047, 10.933], [6.697, 10.319, 3.772], [1.645, 1.384, 6.41], [2.146, 10.609, 6.782], [10.151, 0.624, 2.062]], "Si": [[1.815, 5.412, 6.139], [6.917, 10.196, 8.477], [8.784, 6.687, 8.775], [1.439, 7.8, 7.433], [8.488, 8.873, 11.165], [6.031, 7.685, 10.371], [9.752, 9.184, 7.221], [10.411, 6.689, 5.642], [9.243, 9.365, 4.132], [3.567, 2.959, 6.685], [10.95, 8.444, 9.806], [4.701, 11.276, 6.549], [5.183, 5.154, 6.971], [8.96, 3.633, 7.698], [4.743, 10.759, 9.594], [9.498, 3.08, 10.407], [6.348, 1.977, 7.903], [8.375, 5.861, 0.158], [1.365, 7.833, 4.076], [0.039, 5.288, 8.894], [4.952, 8.919, 4.761], [10.349, 11.277, 10.988], [0.492, 2.228, 8.362], [6.467, 4.648, 9.431], [9.185, 0.722, 8.451], [0.743, 10.633, 8.523], [2.946, 1.635, 8.668], [7.297, 7.521, 5.916], [10.779, 7.649, 1.178], [4.579, 8.194, 7.88], [7.367, 0.738, 10.725], [3.151, 5.092, 8.965], [8.406, 7.268, 2.774]]}}, "structure_relaxed_by_dft": {"cubic_cell_side_angstrom": 11.342, "positions_angstrom": {"C": [[10.944, 0.702, 7.826], [2.092, 8.175, 11.29], [0.611, 8.568, 0.059], [9.965, 9.957, 5.573], [5.846, 8.626, 6.437], [1.923, 2.163, 7.113], [0.637, 4.315, 5.079], [0.933, 4.326, 3.573], [10.628, 4.809, 5.583], [0.988, 7.105, 5.753], [8.084, 4.388, 10.297], [6.593, 5.74, 5.829], [3.938, 10.451, 5.016], [6.22, 0.541, 9.261], [10.325, 10.968, 1.606], [11.223, 7.362, 3.015], [9.129, 8.591, 1.508], [2.884, 8.855, 7.733], [6.27, 10.142, 6.719], [1.608, 5.726, 8.034], [3.648, 11.26, 8.153], [9.56, 9.768, 10.015], [7.65, 8.333, 4.146], [2.99, 7.15, 3.437], [2.821, 4.858, 10.845], [1.434, 1.526, 9.872], [5.445, 3.603, 8.316], [5.556, 9.137, 9.283], [3.907, 3.336, 8.479], [8.12, 2.029, 7.682], [6.673, 1.608, 0.904], [2.464, 10.348, 7.757], [10.209, 6.192, 11.33], [7.816, 7.369, 10.322], [9.324, 9.954, 2.257], [10.079, 7.163, 3.779], [10.466, 6.613, 9.795], [7.724, 5.904, 1.825], [5.436, 6.196, 9.517], [4.67, 6.348, 8.337], [5.071, 1.734, 6.37], [9.127, 1.195, 10.319], [0.072, 8.926, 8.103], [6.478, 9.268, 3.696], [9.006, 7.432, 6.943], [4.243, 7.475, 3.808], [9.851, 3.867, 6.143], [8.104, 4.976, 8.728], [3.633, 4.678, 5.912], [8.802, 10.139, 8.626], [0.817, 0.121, 10.248], [3.897, 4.121, 0.309], [10.612, 3.61, 8.924]], "H": [[0.915, 5.317, 3.121], [4.258, 3.232, 11.123], [6.242, 9.129, 2.631], [7.025, 10.495, 6.0], [8.34, 10.449, 2.217], [1.365, 9.319, 4.033], [5.65, 1.291, 1.126], [10.755, 5.278, 0.261], [7.3, 1.397, 1.777], [7.41, 10.527, 11.276], [6.675, 2.692, 0.75], [7.212, 5.054, 2.274], [5.653, 1.983, 5.47], [2.873, 10.23, 5.089], [10.169, 3.274, 0.388], [10.854, 0.716, 6.737], [5.045, 6.884, 3.34], [0.174, 3.727, 3.054], [0.014, 10.739, 1.908], [1.527, 10.951, 10.907], [3.897, 4.704, 4.847], [1.912, 3.873, 3.376], [0.577, 9.58, 0.448], [2.897, 6.312, 2.735], [1.566, 2.166, 10.75], [4.067, 11.127, 4.16], [5.519, 7.844, 0.457], [3.506, 3.792, 1.277], [4.753, 4.773, 0.518], [6.171, 5.62, 4.821], [10.154, 2.829, 5.918], [7.428, 5.026, 5.872], [0.726, 3.275, 5.396], [10.781, 10.668, 5.444], [2.263, 7.449, 10.495], [2.511, 7.785, 0.883], [2.573, 5.8, 11.332], [4.065, 10.958, 10.933], [1.889, 4.262, 10.875], [2.688, 9.05, 11.011], [6.726, 10.333, 3.819], [1.576, 1.412, 6.399], [2.181, 10.652, 6.727], [10.125, 0.622, 2.031]], "Si": [[1.82, 5.396, 6.138], [6.91, 10.221, 8.472], [8.763, 6.696, 8.763], [1.458, 7.823, 7.422], [8.512, 8.836, 11.148], [5.992, 7.745, 10.388], [9.746, 9.179, 7.22], [10.417, 6.682, 5.637], [9.252, 9.353, 4.109], [3.547, 2.943, 6.667], [10.964, 8.438, 9.793], [4.704, 11.276, 6.536], [5.196, 5.101, 6.954], [8.937, 3.633, 7.711], [4.716, 10.786, 9.594], [9.478, 3.06, 10.425], [6.323, 1.971, 7.906], [8.355, 5.866, 0.149], [1.37, 7.826, 4.075], [0.04, 5.288, 8.905], [4.968, 8.911, 4.763], [10.349, 11.263, 10.985], [0.469, 2.241, 8.377], [6.446, 4.606, 9.462], [9.167, 0.722, 8.445], [0.737, 10.651, 8.5], [2.923, 1.603, 8.66], [7.316, 7.521, 5.916], [10.771, 7.613, 1.175], [4.579, 8.256, 7.875], [7.341, 0.737, 10.736], [3.104, 5.001, 8.981], [8.394, 7.249, 2.781]]}}, "notes_on_the_results": {"known_limit": "A later test found that the cells of amorphous C₄₁H₃₄Si₂₅ at 1.830 g/cm³ (a packing of 78) have partly unmixed. On average, H is 59% of the atoms in a cell's richer half and 13% in the other, where a random mix would give about 41% and 27%. The means over the cells may therefore depend on their size, and needn't be a uniform film's. "}, "run_times": ["melt and quenches on learned NEPs in LAMMPS, and an anneal on PET-MAD-S 1.6, 6 runs (129 to 130 atoms): 5,539 to 9,002 s each on 4 vCPUs (AMD EPYC).", "r²SCAN+rVV10 relaxation in VASP, 5 runs (129 to 130 atoms): 649 to 2,158 s each on 16 vCPUs (AMD EPYC).", "a step, with no result, 3 runs: 92 to 127 s each on 16 vCPUs (AMD EPYC).", "r²SCAN+rVV10 elastic constants in VASP, 5 runs (129 to 130 atoms): 1,043 to 1,533 s each on 16 vCPUs (AMD EPYC).", "HSE06 levels in VASP, 3 runs (129 to 130 atoms): 117 to 136 s each on 16 vCPUs (AMD EPYC).", "r²SCAN optical spectrum in VASP, 3 runs (129 to 130 atoms): 713 to 890 s each on 16 vCPUs (AMD EPYC)."]}